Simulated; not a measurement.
{"formula": "BaLa2Te3", "space_group": "P-3m1", "property": "orbital make-up of the electronic states", "method": {"name": "r²SCAN+rVV10, with Löwdin's projections of the states", "program": "our DFT code", "known_error": "In our tests on 61 crystals, our DFT code and VASP agreed within 0.05 eV on a centre and 1 point on a share nine times in ten, but another choice of orbitals often changes a share by 10 to 60% of itself, and typically moves a centre by 0.1 eV, or by 0.3 for an early metal's d and 0.7 for a metal's p."}, "notes": ["Our DFT code projects the states on free atoms' orbitals, made orthogonal by Löwdin's method, and our own script averages over energy, so counts and shares are approximate.", "A shell's centre is the mean energy of the middle 80% of its filled states, over all its element's atoms, and its marks are the means around their 10% and 90% points. Its count includes its share of the bonds, so a formally empty shell has one too.", "Energies are from the Fermi level, and states are counted down to −12 eV, or −17 for Ba 5p, La 5d, Te 5s and Te 5p. A shell may have gaps between its marks, so its centre is a mean and needn't be a level. Weight in a distant band can pull a mark far out, and the centre too.", "Densities of states are of both spins, and are converged to about 5%, except beside narrow peaks and in dips. Those at the Fermi level are averaged over about 0.1 eV, so beside a steep edge they take in its tail.", "The rest of the states lies in shells that aren't named, such as most elements' outer s, or in no orbital, as between the atoms. Most metals' empty p shells aren't projected on, so their neighbours' counts and shares take in part of that weight.", "The empty d shell of Ba is projected on for the shares, and not for the counts.", "The d shells of Ba and La are wide enough to take in part of the neighbours' states, so their weight in the filled states and at the Fermi level can be too high.", "The f shell of La is empty in the free atom, so its count is mixed in from other states, and its weight in the filled states and at the Fermi level depends much on the projection.", "These states are calculated without spin–orbit coupling, which would split Ba 5p and Te 5p."], "structure": {"cell": {"a": 4.669, "c": 11.56}, "sites": [["Ba", "1a", 0, 0, 0], ["La", "2d", "1/3", "2/3", 0.3479], ["Te", "1b", 0, 0, 0.5], ["Te", "2d", "1/3", "2/3", 0.8153]], "relaxed_in": "r²SCAN+rVV10", "starting_structure": "a calculated one from the Open Quantum Materials Database"}, "values": {"filled_shells": {"Ba 5p": {"electrons_per_atom": 6.0, "centre_eV": -14.71, "lower_mark_eV": -14.9, "upper_mark_eV": -14.0}, "La 5d": {"electrons_per_atom": 2.2, "centre_eV": null, "lower_mark_eV": null, "upper_mark_eV": -0.3}, "La 4f": {"electrons_per_atom": 0.2, "centre_eV": -2.19, "lower_mark_eV": -4.2, "upper_mark_eV": -0.1}, "Te 5s": {"electrons_per_atom": 1.7, "centre_eV": -12.02, "lower_mark_eV": -12.6, "upper_mark_eV": -11.7}, "Te 5p": {"electrons_per_atom": 4.7, "centre_eV": -3.75, "lower_mark_eV": -4.7, "upper_mark_eV": -3.1}}, "states_at_the_fermi_level_per_eV_per_atom": 0.47, "mean_states_per_eV_per_atom_in_ranges_from_the_fermi_level": {"−1.5 to 0 eV": 0.22, "−0.3 to 0 eV": 0.36, "0 to 0.3 eV": 0.68, "0 to 1.5 eV": 2.93}, "shares_at_the_fermi_level_percent": {"La 5d": 59, "Ba 5d": 16, "La 4f": 14, "Te 5p": 5, "the rest": 6}, "states_at_the_fermi_level_per_eV_per_atom_of_its_element": {"Ba 5d": 0.46, "La 5d": 0.83, "La 4f": 0.19, "Te 5s": 0.002, "Te 5p": 0.047}}, "ground_state": {"method": "r²SCAN+rVV10", "program": "our DFT code", "energy_above_hull_meV_per_atom": 15, "magnetic_order": "none"}, "notes_on_the_results": {"notes": ["Part of La 5d lies far down, among the s bands, which pull its lower mark down to −8.4 eV, and can pull its centre too, which comes out at −3.00 eV, so neither is given as a value.", "Within 1.5 eV of the Fermi level the density of states, per eV and atom and averaged over about 0.1 eV, is highest (9.81) at +1.30 eV. Unaveraged, it is under 0.002, as in a gap or a very light band, from about −2.50 to −1.30 eV."]}, "run_times": {"this_property": ["Our DFT code, r²SCAN+rVV10 single point with density of states, 2 runs (6 atoms, 243 k-points, 1,536-point k-mesh for the density of states): 17 to 18 s each on 16 vCPUs (AMD EPYC).", "Of these, the runs added for the analysis of the shells (methods run: r²SCAN+rVV10) used 4.8 vCPU-minutes.", "Of these, the runs added for the analysis of the Fermi level (methods run: r²SCAN+rVV10) used 4.5 vCPU-minutes.", "A calculation may also rest on runs that weren't added for it."]}}